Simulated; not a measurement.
{"material": "amorphous B₀.₇Mg₀.₃O₁.₃₅ on GaN", "family": "amorphous insulators on GaN and silicon carbide", "design": {"channel": "GaN", "host": "B", "guest": "Mg", "share": 0.3, "nitrogen": 0}, "what": "one periodic stack of amorphous B₀.₇Mg₀.₃O₁.₃₅ and GaN(0001), with two interfaces", "formula": "Ga120Mg18B42H18N120O90", "method": "Quenched from the melt with the learned potential PET-MAD, and partly relaxed in r²SCAN with the channel's inner planes held. The barriers use this stack's line-up, HSE06 edges for the channel, and dielectric-dependent PBE0 edges for the vibrating glass. The channel is two mirrored halves, whose backs are capped with hydrogen and face each other across a gap.", "check_against_measurements": {"summary": "Barriers for holes were compared with 18 photoemission values from three groups, mostly of simple oxides on GaN. A change of insulator within one group's values was 0.63 eV off, against 1.03 eV for predicting no change, but among the metal oxides alone it was hardly better than predicting no change. Barriers for electrons failed the same check (1.6 eV off, no better than no change), and oxynitrides, the interface's own dipole and the other properties are unchecked.", "properties": {"barrier for holes": {"bar": "missed, with an error in a change of 0.63 eV, where 0.5 was allowed and predicting no change gives 1.03", "least_change_taken_as_resolved": "0.65 eV"}}, "failed": {"barrier for electrons": "an error in a change of 1.63 eV, against a bar of 0.50 and 1.60 for predicting no change"}}, "known_limit": "Against 12 measured cases on GaN and SiC, ten of this method's conduction edges were within about 0.8 eV, as often high as low. MgO's was about 3 eV too low, and that of an oxide of Al and Ti 1.5 eV too high. So a change in the barrier for electrons between insulators was no better than predicting none.", "caveats": ["By our own rule, a cell is partly crystallised if its cations' strongest Bragg peak is over half a perfect crystal's. Glassy ones have 0.15 to 0.4 of it, and some lie between.", "The hybrid's gaps of these glasses can miss those of real films by about 2 eV either way. Silica's is 9.9 eV against a measured 8.9 (Afanas'ev and Stesmans, 2000), and MgO's barriers on GaN are 2.3 eV for holes and 0.1 for electrons, against a measured 1.2 and 2.8 (Supardan and colleagues, 2019)."], "quench_ps": 13.8, "partly_crystallised": false, "strongest_bragg_peak_of_the_cations": 0.112, "barriers_ev": {"electrons": 5.011, "holes": 0.673}, "r2scan_gap_at_one_k_point_ev": 0.211, "largest_force_left_ev_angstrom": 0.125, "structure_from_learned_potential": {"lattice_angstrom": [[9.567, 5.524, 0.0], [-9.567, 5.524, 0.0], [0.0, 0.0, 50.936]], "sites_fractional": [["Ga", 0.0055, 0.5013, 0.5506], ["Ga", 0.1673, 0.8371, 0.5502], ["Ga", 0.9959, 0.998, 0.5483], ["Ga", 0.1747, 0.33, 0.552], ["Ga", 0.3405, 0.6735, 0.5514], ["Ga", 0.3306, 0.1689, 0.5485], ["Ga", 0.498, 0.5, 0.5456], ["Ga", 0.6612, 0.8347, 0.5513], ["Ga", 0.4962, 0.0045, 0.5517], ["Ga", 0.6739, 0.3464, 0.553], ["Ga", 0.8362, 0.6675, 0.5499], ["Ga", 0.8391, 0.1643, 0.5518], ["N", 0.1711, 0.6707, 0.5394], ["N", 0.3322, 0.0032, 0.5367], ["N", 0.1631, 0.1633, 0.5368], ["N", 0.3328, 0.5022, 0.5379], ["N", 0.5001, 0.8417, 0.5377], ["N", 0.5014, 0.334, 0.5385], ["N", 0.6668, 0.6673, 0.5388], ["N", 0.8275, 0.9954, 0.5371], ["N", 0.6709, 0.1736, 0.5417], ["N", 0.8406, 0.5029, 0.5377], ["N", 0.0002, 0.8329, 0.5375], ["N", 0.0074, 0.3341, 0.5396], ["Ga", 0.1674, 0.6674, 0.5003], ["Ga", 0.3333, 0.9998, 0.4992], ["Ga", 0.166, 0.1664, 0.4991], ["Ga", 0.3316, 0.5002, 0.4993], ["Ga", 0.5, 0.8349, 0.4999], ["Ga", 0.5007, 0.3323, 0.4993], ["Ga", 0.6681, 0.6685, 0.4995], ["Ga", 0.832, 0.9994, 0.4995], ["Ga", 0.6673, 0.1674, 0.5012], ["Ga", 0.8344, 0.4999, 0.4998], ["Ga", 0.0006, 0.8334, 0.4994], ["Ga", 0.0011, 0.3331, 0.5005], ["N", 0.0, 0.5, 0.4873], ["N", 0.1667, 0.8333, 0.4873], ["N", 0.0, 0.0, 0.4873], ["N", 0.1667, 0.3333, 0.4873], ["N", 0.3333, 0.6667, 0.4873], ["N", 0.3333, 0.1667, 0.4873], ["N", 0.5, 0.5, 0.4873], ["N", 0.6667, 0.8333, 0.4873], ["N", 0.5, 0.0, 0.4873], ["N", 0.6667, 0.3333, 0.4873], ["N", 0.8333, 0.6667, 0.4873], ["N", 0.8333, 0.1667, 0.4873], ["Ga", 0.0, 0.5, 0.4489], ["Ga", 0.1667, 0.8333, 0.4489], ["Ga", 0.0, 0.0, 0.4489], ["Ga", 0.1667, 0.3333, 0.4489], ["Ga", 0.3333, 0.6667, 0.4489], ["Ga", 0.3333, 0.1667, 0.4489], ["Ga", 0.5, 0.5, 0.4489], ["Ga", 0.6667, 0.8333, 0.4489], ["Ga", 0.5, 0.0, 0.4489], ["Ga", 0.6667, 0.3333, 0.4489], ["Ga", 0.8333, 0.6667, 0.4489], ["Ga", 0.8333, 0.1667, 0.4489], ["N", 0.1667, 0.6667, 0.4363], ["N", 0.3333, 1.0, 0.4363], ["N", 0.1667, 0.1667, 0.4363], ["N", 0.3333, 0.5, 0.4363], ["N", 0.5, 0.8333, 0.4363], ["N", 0.5, 0.3333, 0.4363], ["N", 0.6667, 0.6667, 0.4363], ["N", 0.8333, 1.0, 0.4363], ["N", 0.6667, 0.1667, 0.4363], ["N", 0.8333, 0.5, 0.4363], ["N", 0.0, 0.8333, 0.4363], ["N", 1.0, 0.3333, 0.4363], ["Ga", 0.1667, 0.6667, 0.3979], ["Ga", 0.3333, 1.0, 0.3979], ["Ga", 0.1667, 0.1667, 0.3979], ["Ga", 0.3333, 0.5, 0.3979], ["Ga", 0.5, 0.8333, 0.3979], ["Ga", 0.5, 0.3333, 0.3979], ["Ga", 0.6667, 0.6667, 0.3979], ["Ga", 0.8333, 1.0, 0.3979], ["Ga", 0.6667, 0.1667, 0.3979], ["Ga", 0.8333, 0.5, 0.3979], ["Ga", 0.0, 0.8333, 0.3979], ["Ga", 1.0, 0.3333, 0.3979], ["N", 0.0, 0.5, 0.3853], ["N", 0.1667, 0.8333, 0.3853], ["N", 0.0, 0.0, 0.3853], ["N", 0.1667, 0.3333, 0.3853], ["N", 0.3333, 0.6667, 0.3853], ["N", 0.3333, 0.1667, 0.3853], ["N", 0.5, 0.5, 0.3853], ["N", 0.6667, 0.8333, 0.3853], ["N", 0.5, 0.0, 0.3853], ["N", 0.6667, 0.3333, 0.3853], ["N", 0.8333, 0.6667, 0.3853], ["N", 0.8333, 0.1667, 0.3853], ["Ga", 0.0, 0.5, 0.3469], ["Ga", 0.1667, 0.8333, 0.3469], ["Ga", 0.0, 0.0, 0.3469], ["Ga", 0.1667, 0.3333, 0.3469], ["Ga", 0.3333, 0.6667, 0.3469], ["Ga", 0.3333, 0.1667, 0.3469], ["Ga", 0.5, 0.5, 0.3469], ["Ga", 0.6667, 0.8333, 0.3469], ["Ga", 0.5, 0.0, 0.3469], ["Ga", 0.6667, 0.3333, 0.3469], ["Ga", 0.8333, 0.6667, 0.3469], ["Ga", 0.8333, 0.1667, 0.3469], ["N", 0.1667, 0.6667, 0.3343], ["N", 0.3333, 1.0, 0.3343], ["N", 0.1667, 0.1667, 0.3343], ["N", 0.3333, 0.5, 0.3343], ["N", 0.5, 0.8333, 0.3343], ["N", 0.5, 0.3333, 0.3343], ["N", 0.6667, 0.6667, 0.3343], ["N", 0.8333, 1.0, 0.3343], ["N", 0.6667, 0.1667, 0.3343], ["N", 0.8333, 0.5, 0.3343], ["N", 0.0, 0.8333, 0.3343], ["N", 1.0, 0.3333, 0.3343], ["H", 0.3333, 1.0, 0.3143], ["H", 0.1667, 0.1667, 0.3143], ["H", 0.3333, 0.5, 0.3143], ["H", 0.5, 0.8333, 0.3143], ["H", 0.6667, 0.6667, 0.3143], ["H", 0.6667, 0.1667, 0.3143], ["H", 0.8333, 0.5, 0.3143], ["H", 0.0, 0.8333, 0.3143], ["H", 1.0, 0.3333, 0.3143], ["Ga", 0.0013, 0.4986, 0.0013], ["Ga", 0.1628, 0.8269, 0.0019], ["Ga", 0.003, 0.0019, 0.0019], ["Ga", 0.1637, 0.3272, 0.0012], ["Ga", 0.3378, 0.6636, 0.9989], ["Ga", 0.3345, 0.1645, 0.0008], ["Ga", 0.5078, 0.5023, 0.9993], ["Ga", 0.6711, 0.8399, 0.9997], ["Ga", 0.4951, 0.9935, 0.0007], ["Ga", 0.6625, 0.3268, 0.0007], ["Ga", 0.8314, 0.6678, 0.9998], ["Ga", 0.8308, 0.1707, 0.002], ["N", 0.171, 0.6638, 0.013], ["N", 0.3277, 0.994, 0.0133], ["N", 0.1707, 0.166, 0.0134], ["N", 0.3347, 0.4948, 0.0111], ["N", 0.5006, 0.8313, 0.0123], ["N", 0.5011, 0.3337, 0.0128], ["N", 0.6687, 0.6727, 0.0131], ["N", 0.8382, 0.0066, 0.0129], ["N", 0.6606, 0.1615, 0.014], ["N", 0.831, 0.4981, 0.0109], ["N", 0.9976, 0.8323, 0.0129], ["N", 0.0017, 0.3346, 0.0137], ["Ga", 0.1682, 0.6665, 0.0512], ["Ga", 0.3328, 0.9994, 0.0513], ["Ga", 0.1678, 0.1668, 0.0516], ["Ga", 0.3341, 0.4996, 0.0504], ["Ga", 0.5001, 0.8331, 0.0508], ["Ga", 0.5002, 0.3338, 0.0511], ["Ga", 0.6668, 0.6678, 0.051], ["Ga", 0.8336, 0.0006, 0.0512], ["Ga", 0.6655, 0.1658, 0.0517], ["Ga", 0.8327, 0.4998, 0.0507], ["Ga", 0.9995, 0.8331, 0.0513], ["Ga", 0.0005, 0.3335, 0.0517], ["N", 0.0, 0.5, 0.0636], ["N", 0.1667, 0.8333, 0.0636], ["N", 0.0, 0.0, 0.0636], ["N", 0.1667, 0.3333, 0.0636], ["N", 0.3333, 0.6667, 0.0636], ["N", 0.3333, 0.1667, 0.0636], ["N", 0.5, 0.5, 0.0636], ["N", 0.6667, 0.8333, 0.0636], ["N", 0.5, 0.0, 0.0636], ["N", 0.6667, 0.3333, 0.0636], ["N", 0.8333, 0.6667, 0.0636], ["N", 0.8333, 0.1667, 0.0636], ["Ga", 0.0, 0.5, 0.102], ["Ga", 0.1667, 0.8333, 0.102], ["Ga", 0.0, 0.0, 0.102], ["Ga", 0.1667, 0.3333, 0.102], ["Ga", 0.3333, 0.6667, 0.102], ["Ga", 0.3333, 0.1667, 0.102], ["Ga", 0.5, 0.5, 0.102], ["Ga", 0.6667, 0.8333, 0.102], ["Ga", 0.5, 0.0, 0.102], ["Ga", 0.6667, 0.3333, 0.102], ["Ga", 0.8333, 0.6667, 0.102], ["Ga", 0.8333, 0.1667, 0.102], ["N", 0.1667, 0.6667, 0.1145], ["N", 0.3333, 1.0, 0.1145], ["N", 0.1667, 0.1667, 0.1145], ["N", 0.3333, 0.5, 0.1145], ["N", 0.5, 0.8333, 0.1145], ["N", 0.5, 0.3333, 0.1145], ["N", 0.6667, 0.6667, 0.1145], ["N", 0.8333, 1.0, 0.1145], ["N", 0.6667, 0.1667, 0.1145], ["N", 0.8333, 0.5, 0.1145], ["N", 0.0, 0.8333, 0.1145], ["N", 1.0, 0.3333, 0.1145], ["Ga", 0.1667, 0.6667, 0.153], ["Ga", 0.3333, 1.0, 0.153], ["Ga", 0.1667, 0.1667, 0.153], ["Ga", 0.3333, 0.5, 0.153], ["Ga", 0.5, 0.8333, 0.153], ["Ga", 0.5, 0.3333, 0.153], ["Ga", 0.6667, 0.6667, 0.153], ["Ga", 0.8333, 1.0, 0.153], ["Ga", 0.6667, 0.1667, 0.153], ["Ga", 0.8333, 0.5, 0.153], ["Ga", 0.0, 0.8333, 0.153], ["Ga", 1.0, 0.3333, 0.153], ["N", 0.0, 0.5, 0.1655], ["N", 0.1667, 0.8333, 0.1655], ["N", 0.0, 0.0, 0.1655], ["N", 0.1667, 0.3333, 0.1655], ["N", 0.3333, 0.6667, 0.1655], ["N", 0.3333, 0.1667, 0.1655], ["N", 0.5, 0.5, 0.1655], ["N", 0.6667, 0.8333, 0.1655], ["N", 0.5, 0.0, 0.1655], ["N", 0.6667, 0.3333, 0.1655], ["N", 0.8333, 0.6667, 0.1655], ["N", 0.8333, 0.1667, 0.1655], ["Ga", 0.0, 0.5, 0.204], ["Ga", 0.1667, 0.8333, 0.204], ["Ga", 0.0, 0.0, 0.204], ["Ga", 0.1667, 0.3333, 0.204], ["Ga", 0.3333, 0.6667, 0.204], ["Ga", 0.3333, 0.1667, 0.204], ["Ga", 0.5, 0.5, 0.204], ["Ga", 0.6667, 0.8333, 0.204], ["Ga", 0.5, 0.0, 0.204], ["Ga", 0.6667, 0.3333, 0.204], ["Ga", 0.8333, 0.6667, 0.204], ["Ga", 0.8333, 0.1667, 0.204], ["N", 0.1667, 0.6667, 0.2165], ["N", 0.3333, 1.0, 0.2165], ["N", 0.1667, 0.1667, 0.2165], ["N", 0.3333, 0.5, 0.2165], ["N", 0.5, 0.8333, 0.2165], ["N", 0.5, 0.3333, 0.2165], ["N", 0.6667, 0.6667, 0.2165], ["N", 0.8333, 1.0, 0.2165], ["N", 0.6667, 0.1667, 0.2165], ["N", 0.8333, 0.5, 0.2165], ["N", 0.0, 0.8333, 0.2165], ["N", 1.0, 0.3333, 0.2165], ["H", 0.3333, 1.0, 0.2365], ["H", 0.1667, 0.1667, 0.2365], ["H", 0.3333, 0.5, 0.2365], ["H", 0.5, 0.8333, 0.2365], ["H", 0.6667, 0.6667, 0.2365], ["H", 0.6667, 0.1667, 0.2365], ["H", 0.8333, 0.5, 0.2365], ["H", 0.0, 0.8333, 0.2365], ["H", 1.0, 0.3333, 0.2365], ["B", 0.9909, 0.8246, 0.6647], ["B", 0.0207, 0.261, 0.7873], ["B", 0.2057, 0.2167, 0.6983], ["B", 0.5281, 0.5236, 0.8582], ["O", 0.6319, 0.3835, 0.7228], ["Mg", 0.8669, 0.3019, 0.6734], ["Mg", 0.4676, 0.7568, 0.7713], ["Mg", 0.6525, 0.8996, 0.8317], ["B", 0.1121, 0.6555, 0.9564], ["B", 0.8164, 0.0669, 0.6373], ["B", 0.2563, 0.4762, 0.7829], ["O", 0.4875, 0.4607, 0.8368], ["O", 0.4348, 0.0063, 0.586], ["O", 0.1038, 0.2711, 0.9662], ["O", 0.0341, 0.5194, 0.9646], ["Mg", 0.2455, 0.0794, 0.6515], ["O", 0.3192, 0.141, 0.5866], ["Mg", 0.4728, 0.2776, 0.8301], ["B", 0.6402, 0.2676, 0.7812], ["O", 0.6284, 0.8236, 0.5864], ["Mg", 0.003, 0.8426, 0.9441], ["Mg", 0.8209, 0.0254, 0.7447], ["O", 0.1125, 0.4193, 0.6222], ["O", 0.1466, 0.9524, 0.873], ["O", 0.5554, 0.2675, 0.7976], ["O", 0.696, 0.9244, 0.9184], ["B", 0.3137, 0.0066, 0.5882], ["B", 0.2561, 0.2206, 0.5995], ["O", 0.6241, 0.26, 0.9635], ["B", 0.9859, 0.0715, 0.9075], ["B", 0.5504, 0.8816, 0.6432], ["B", 0.3361, 0.6801, 0.9393], ["Mg", 0.992, 0.8481, 0.6077], ["B", 0.6825, 0.6405, 0.9547], ["B", 0.2114, 0.5558, 0.8602], ["O", 0.3053, 0.1317, 0.8443], ["O", 0.677, 0.9984, 0.6432], ["B", 0.5257, 0.9451, 0.7421], ["O", 0.3473, 0.5526, 0.764], ["O", 0.2613, 0.5277, 0.8076], ["O", 0.1662, 0.1498, 0.6769], ["B", 0.6893, 0.8562, 0.9406], ["O", 0.482, 0.7471, 0.8109], ["O", 0.3142, 0.8556, 0.6949], ["B", 0.0275, 0.9233, 0.7366], ["B", 0.4804, 0.14, 0.9627], ["O", 0.4886, 0.7823, 0.6246], ["O", 0.9021, 0.1933, 0.6463], ["O", 0.9322, 0.0917, 0.8855], ["O", 0.8964, 0.4228, 0.7115], ["O", 0.3964, 0.6991, 0.916], ["O", 0.2945, 0.4479, 0.6646], ["O", 0.0825, 0.407, 0.73], ["B", 0.7263, 0.2293, 0.9517], ["O", 0.0119, 0.5043, 0.5872], ["O", 0.5665, 0.59, 0.8795], ["O", 0.3907, 0.8543, 0.7507], ["B", 0.1819, 0.0655, 0.8547], ["O", 0.7367, 0.2166, 0.9267], ["O", 0.8684, 0.9986, 0.6215], ["O", 0.8443, 0.7815, 0.6645], ["O", 0.1514, 0.3397, 0.778], ["O", 0.2609, 0.6501, 0.6689], ["O", 0.7271, 0.2674, 0.7653], ["Mg", 0.4922, 0.0336, 0.6899], ["B", 0.6394, 0.4956, 0.7139], ["O", 0.577, 0.5258, 0.9657], ["Mg", 0.9392, 0.5978, 0.6934], ["Mg", 0.288, 0.4588, 0.7297], ["O", 0.5584, 0.8516, 0.8678], ["O", 0.0098, 0.3842, 0.9065], ["O", 0.2576, 0.3181, 0.5829], ["O", 0.4746, 0.015, 0.9651], ["B", 0.0651, 0.4617, 0.605], ["O", 0.5354, 0.5337, 0.7181], ["O", 0.5611, 0.0547, 0.7257], ["O", 0.8026, 0.5543, 0.6246], ["O", 0.2075, 0.6834, 0.937], ["O", 0.0841, 0.807, 0.9111], ["O", 0.9769, 0.9879, 0.5843], ["B", 0.0867, 0.9092, 0.8961], ["O", 0.6619, 0.2127, 0.6801], ["Mg", 0.1197, 0.2915, 0.6507], ["O", 0.8729, 0.1797, 0.722], ["O", 0.3902, 0.6072, 0.7006], ["O", 0.0239, 0.9729, 0.9114], ["O", 0.1374, 0.5933, 0.8782], ["B", 0.8368, 0.1438, 0.7999], ["O", 0.6258, 0.3119, 0.8547], ["O", 0.88, 0.1441, 0.5857], ["O", 0.3723, 0.6607, 0.9637], ["O", 0.8216, 0.6968, 0.9632], ["B", 0.9396, 0.0328, 0.8589], ["O", 0.1814, 0.8901, 0.5867], ["O", 0.1406, 0.9254, 0.7402], ["O", 0.6343, 0.3485, 0.6459], ["O", 0.7032, 0.9013, 0.9656], ["B", 0.6628, 0.227, 0.8613], ["O", 0.0734, 0.0912, 0.85], ["Mg", 0.2256, 0.7588, 0.9008], ["O", 0.6228, 0.909, 0.7516], ["O", 0.319, 0.6505, 0.8462], ["O", 0.2448, 0.2723, 0.7204], ["B", 0.5199, 0.6175, 0.7004], ["O", 0.9127, 0.9211, 0.7352], ["O", 0.6974, 0.1396, 0.8687], ["B", 0.7767, 0.5436, 0.5985], ["B", 0.0489, 0.1431, 0.9543], ["B", 0.7716, 0.456, 0.6444], ["B", 0.5784, 0.2356, 0.6629], ["Mg", 0.2276, 0.8191, 0.729], ["B", 0.9938, 0.285, 0.7126], ["B", 0.4689, 0.8862, 0.8741], ["O", 0.8236, 0.9404, 0.8483], ["Mg", 0.7149, 0.2601, 0.7255], ["B", 0.3407, 0.7868, 0.6765], ["O", 0.3752, 0.6764, 0.586], ["O", 0.3747, 0.1663, 0.9655], ["B", 0.4994, 0.7627, 0.5983], ["Mg", 0.7649, 0.1061, 0.9007], ["O", 0.1011, 0.7647, 0.967], ["O", 0.0841, 0.628, 0.7274], ["O", 0.4743, 0.8746, 0.6654], ["O", 0.6641, 0.7178, 0.9352], ["O", 0.715, 0.0549, 0.8087], ["B", 0.0842, 0.4471, 0.8863], ["O", 0.3792, 0.9132, 0.8826], ["O", 0.2168, 0.193, 0.6241], ["B", 0.0233, 0.4909, 0.7243], ["O", 0.0414, 0.7926, 0.6853], ["O", 0.1541, 0.4162, 0.8664], ["O", 0.9942, 0.1477, 0.9298], ["O", 0.6231, 0.7047, 0.6836], ["Mg", 0.5718, 0.7381, 0.8995], ["O", 0.7538, 0.5993, 0.6977], ["O", 0.854, 0.6744, 0.586], ["O", 0.6855, 0.4245, 0.5855], ["O", 0.0684, 0.8963, 0.6428], ["Mg", 0.9876, 0.3385, 0.9424], ["B", 0.3101, 0.5609, 0.6752], ["B", 0.3614, 0.6428, 0.8206], ["O", 0.8303, 0.2389, 0.9685], ["B", 0.7454, 0.6989, 0.6819], ["O", 0.0383, 0.3046, 0.6878], ["O", 0.0316, 0.0212, 0.9647], ["O", 0.948, 0.278, 0.8078], ["B", 0.9051, 0.0465, 0.5967], ["O", 0.4383, 0.1381, 0.6632], ["O", 0.9168, 0.1284, 0.778], ["O", 0.8756, 0.476, 0.6606]]}, "structure_after_r2scan": {"lattice_angstrom": [[9.567, 5.524, 0.0], [-9.567, 5.524, 0.0], [0.0, 0.0, 50.936]], "sites_fractional": [["Ga", 0.0047, 0.499, 0.5508], ["Ga", 0.1664, 0.8355, 0.5503], ["Ga", 0.9945, 0.9958, 0.5491], ["Ga", 0.1751, 0.3284, 0.5523], ["Ga", 0.3402, 0.671, 0.5513], ["Ga", 0.3302, 0.1677, 0.5488], ["Ga", 0.4954, 0.4957, 0.5478], ["Ga", 0.66, 0.8328, 0.5515], ["Ga", 0.4959, 0.0021, 0.5516], ["Ga", 0.6723, 0.3449, 0.5527], ["Ga", 0.8344, 0.6654, 0.5499], ["Ga", 0.8402, 0.1636, 0.5519], ["N", 0.1703, 0.6691, 0.5395], ["N", 0.3317, 0.0018, 0.5367], ["N", 0.1616, 0.1605, 0.537], ["N", 0.3324, 0.5001, 0.5378], ["N", 0.4995, 0.84, 0.5374], ["N", 0.5003, 0.3321, 0.5381], ["N", 0.6641, 0.6644, 0.5391], ["N", 0.827, 0.9936, 0.5373], ["N", 0.6711, 0.1722, 0.5416], ["N", 0.8404, 0.5013, 0.5377], ["N", 0.9993, 0.8315, 0.5376], ["N", 0.0078, 0.3332, 0.5393], ["Ga", 0.1674, 0.6672, 0.5005], ["Ga", 0.3333, 0.9998, 0.4994], ["Ga", 0.1657, 0.1661, 0.4994], ["Ga", 0.3321, 0.4999, 0.4997], ["Ga", 0.5, 0.8347, 0.5], ["Ga", 0.5004, 0.3326, 0.4996], ["Ga", 0.6669, 0.6675, 0.5], ["Ga", 0.832, 0.999, 0.4998], ["Ga", 0.6674, 0.1674, 0.5014], ["Ga", 0.8345, 0.4999, 0.4999], ["Ga", 0.0005, 0.8335, 0.4997], ["Ga", 0.0015, 0.3332, 0.5007], ["N", 0.0, 0.5, 0.4873], ["N", 0.1667, 0.8333, 0.4873], ["N", 0.0, 0.0, 0.4873], ["N", 0.1667, 0.3333, 0.4873], ["N", 0.3333, 0.6667, 0.4873], ["N", 0.3333, 0.1667, 0.4873], ["N", 0.5, 0.5, 0.4873], ["N", 0.6667, 0.8333, 0.4873], ["N", 0.5, 0.0, 0.4873], ["N", 0.6667, 0.3333, 0.4873], ["N", 0.8333, 0.6667, 0.4873], ["N", 0.8333, 0.1667, 0.4873], ["Ga", 0.0, 0.5, 0.4489], ["Ga", 0.1667, 0.8333, 0.4489], ["Ga", 0.0, 0.0, 0.4489], ["Ga", 0.1667, 0.3333, 0.4489], ["Ga", 0.3333, 0.6667, 0.4489], ["Ga", 0.3333, 0.1667, 0.4489], ["Ga", 0.5, 0.5, 0.4489], ["Ga", 0.6667, 0.8333, 0.4489], ["Ga", 0.5, 0.0, 0.4489], ["Ga", 0.6667, 0.3333, 0.4489], ["Ga", 0.8333, 0.6667, 0.4489], ["Ga", 0.8333, 0.1667, 0.4489], ["N", 0.1667, 0.6667, 0.4363], ["N", 0.3333, 1.0, 0.4363], ["N", 0.1667, 0.1667, 0.4363], ["N", 0.3333, 0.5, 0.4363], ["N", 0.5, 0.8333, 0.4363], ["N", 0.5, 0.3333, 0.4363], ["N", 0.6667, 0.6667, 0.4363], ["N", 0.8333, 1.0, 0.4363], ["N", 0.6667, 0.1667, 0.4363], ["N", 0.8333, 0.5, 0.4363], ["N", 0.0, 0.8333, 0.4363], ["N", 1.0, 0.3333, 0.4363], ["Ga", 0.1667, 0.6667, 0.3979], ["Ga", 0.3333, 1.0, 0.3979], ["Ga", 0.1667, 0.1667, 0.3979], ["Ga", 0.3333, 0.5, 0.3979], ["Ga", 0.5, 0.8333, 0.3979], ["Ga", 0.5, 0.3333, 0.3979], ["Ga", 0.6667, 0.6667, 0.3979], ["Ga", 0.8333, 1.0, 0.3979], ["Ga", 0.6667, 0.1667, 0.3979], ["Ga", 0.8333, 0.5, 0.3979], ["Ga", 0.0, 0.8333, 0.3979], ["Ga", 1.0, 0.3333, 0.3979], ["N", 0.0, 0.5, 0.3853], ["N", 0.1667, 0.8333, 0.3853], ["N", 0.0, 0.0, 0.3853], ["N", 0.1667, 0.3333, 0.3853], ["N", 0.3333, 0.6667, 0.3853], ["N", 0.3333, 0.1667, 0.3853], ["N", 0.5, 0.5, 0.3853], ["N", 0.6667, 0.8333, 0.3853], ["N", 0.5, 0.0, 0.3853], ["N", 0.6667, 0.3333, 0.3853], ["N", 0.8333, 0.6667, 0.3853], ["N", 0.8333, 0.1667, 0.3853], ["Ga", 0.0, 0.5, 0.3469], ["Ga", 0.1667, 0.8333, 0.3469], ["Ga", 0.0, 0.0, 0.3469], ["Ga", 0.1667, 0.3333, 0.3469], ["Ga", 0.3333, 0.6667, 0.3469], ["Ga", 0.3333, 0.1667, 0.3469], ["Ga", 0.5, 0.5, 0.3469], ["Ga", 0.6667, 0.8333, 0.3469], ["Ga", 0.5, 0.0, 0.3469], ["Ga", 0.6667, 0.3333, 0.3469], ["Ga", 0.8333, 0.6667, 0.3469], ["Ga", 0.8333, 0.1667, 0.3469], ["N", 0.1667, 0.6667, 0.3343], ["N", 0.3333, 1.0, 0.3343], ["N", 0.1667, 0.1667, 0.3343], ["N", 0.3333, 0.5, 0.3343], ["N", 0.5, 0.8333, 0.3343], ["N", 0.5, 0.3333, 0.3343], ["N", 0.6667, 0.6667, 0.3343], ["N", 0.8333, 1.0, 0.3343], ["N", 0.6667, 0.1667, 0.3343], ["N", 0.8333, 0.5, 0.3343], ["N", 0.0, 0.8333, 0.3343], ["N", 1.0, 0.3333, 0.3343], ["H", 0.3333, 1.0, 0.3143], ["H", 0.1667, 0.1667, 0.3143], ["H", 0.3333, 0.5, 0.3143], ["H", 0.5, 0.8333, 0.3143], ["H", 0.6667, 0.6667, 0.3143], ["H", 0.6667, 0.1667, 0.3143], ["H", 0.8333, 0.5, 0.3143], ["H", 0.0, 0.8333, 0.3143], ["H", 1.0, 0.3333, 0.3143], ["Ga", 0.0015, 0.4996, 0.0005], ["Ga", 0.1605, 0.8274, 0.0013], ["Ga", 0.0024, 0.0026, 0.0017], ["Ga", 0.1635, 0.3277, 0.0007], ["Ga", 0.336, 0.6647, 0.9982], ["Ga", 0.3353, 0.1655, 0.0003], ["Ga", 0.5064, 0.5034, 0.9988], ["Ga", 0.669, 0.8397, 0.9991], ["Ga", 0.4954, 0.9944, 0.0001], ["Ga", 0.6635, 0.3289, 0.0007], ["Ga", 0.8292, 0.668, 0.9997], ["Ga", 0.8309, 0.1723, 0.0024], ["N", 0.1698, 0.6653, 0.0128], ["N", 0.3274, 0.9943, 0.0128], ["N", 0.1712, 0.1664, 0.0132], ["N", 0.334, 0.496, 0.0109], ["N", 0.4994, 0.8318, 0.0121], ["N", 0.5017, 0.3354, 0.0126], ["N", 0.6672, 0.6729, 0.013], ["N", 0.8368, 0.0065, 0.0126], ["N", 0.6599, 0.1628, 0.014], ["N", 0.8316, 0.4995, 0.0109], ["N", 0.9961, 0.8327, 0.0129], ["N", 0.0029, 0.3366, 0.0138], ["Ga", 0.1681, 0.6666, 0.0509], ["Ga", 0.3327, 0.9993, 0.051], ["Ga", 0.168, 0.167, 0.0513], ["Ga", 0.3339, 0.4998, 0.0501], ["Ga", 0.4999, 0.8331, 0.0505], ["Ga", 0.5002, 0.3341, 0.0508], ["Ga", 0.6665, 0.6678, 0.0508], ["Ga", 0.8332, 0.0004, 0.051], ["Ga", 0.6651, 0.1658, 0.0516], ["Ga", 0.833, 0.5, 0.0505], ["Ga", 0.9993, 0.8331, 0.0512], ["Ga", 0.0009, 0.3342, 0.0515], ["N", 0.0, 0.5, 0.0636], ["N", 0.1667, 0.8333, 0.0636], ["N", 0.0, 0.0, 0.0636], ["N", 0.1667, 0.3333, 0.0636], ["N", 0.3333, 0.6667, 0.0636], ["N", 0.3333, 0.1667, 0.0636], ["N", 0.5, 0.5, 0.0636], ["N", 0.6667, 0.8333, 0.0636], ["N", 0.5, 0.0, 0.0636], ["N", 0.6667, 0.3333, 0.0636], ["N", 0.8333, 0.6667, 0.0636], ["N", 0.8333, 0.1667, 0.0636], ["Ga", 0.0, 0.5, 0.102], ["Ga", 0.1667, 0.8333, 0.102], ["Ga", 0.0, 0.0, 0.102], ["Ga", 0.1667, 0.3333, 0.102], ["Ga", 0.3333, 0.6667, 0.102], ["Ga", 0.3333, 0.1667, 0.102], ["Ga", 0.5, 0.5, 0.102], ["Ga", 0.6667, 0.8333, 0.102], ["Ga", 0.5, 0.0, 0.102], ["Ga", 0.6667, 0.3333, 0.102], ["Ga", 0.8333, 0.6667, 0.102], ["Ga", 0.8333, 0.1667, 0.102], ["N", 0.1667, 0.6667, 0.1145], ["N", 0.3333, 1.0, 0.1145], ["N", 0.1667, 0.1667, 0.1145], ["N", 0.3333, 0.5, 0.1145], ["N", 0.5, 0.8333, 0.1145], ["N", 0.5, 0.3333, 0.1145], ["N", 0.6667, 0.6667, 0.1145], ["N", 0.8333, 1.0, 0.1145], ["N", 0.6667, 0.1667, 0.1145], ["N", 0.8333, 0.5, 0.1145], ["N", 0.0, 0.8333, 0.1145], ["N", 1.0, 0.3333, 0.1145], ["Ga", 0.1667, 0.6667, 0.153], ["Ga", 0.3333, 1.0, 0.153], ["Ga", 0.1667, 0.1667, 0.153], ["Ga", 0.3333, 0.5, 0.153], ["Ga", 0.5, 0.8333, 0.153], ["Ga", 0.5, 0.3333, 0.153], ["Ga", 0.6667, 0.6667, 0.153], ["Ga", 0.8333, 1.0, 0.153], ["Ga", 0.6667, 0.1667, 0.153], ["Ga", 0.8333, 0.5, 0.153], ["Ga", 0.0, 0.8333, 0.153], ["Ga", 1.0, 0.3333, 0.153], ["N", 0.0, 0.5, 0.1655], ["N", 0.1667, 0.8333, 0.1655], ["N", 0.0, 0.0, 0.1655], ["N", 0.1667, 0.3333, 0.1655], ["N", 0.3333, 0.6667, 0.1655], ["N", 0.3333, 0.1667, 0.1655], ["N", 0.5, 0.5, 0.1655], ["N", 0.6667, 0.8333, 0.1655], ["N", 0.5, 0.0, 0.1655], ["N", 0.6667, 0.3333, 0.1655], ["N", 0.8333, 0.6667, 0.1655], ["N", 0.8333, 0.1667, 0.1655], ["Ga", 0.0, 0.5, 0.204], ["Ga", 0.1667, 0.8333, 0.204], ["Ga", 0.0, 0.0, 0.204], ["Ga", 0.1667, 0.3333, 0.204], ["Ga", 0.3333, 0.6667, 0.204], ["Ga", 0.3333, 0.1667, 0.204], ["Ga", 0.5, 0.5, 0.204], ["Ga", 0.6667, 0.8333, 0.204], ["Ga", 0.5, 0.0, 0.204], ["Ga", 0.6667, 0.3333, 0.204], ["Ga", 0.8333, 0.6667, 0.204], ["Ga", 0.8333, 0.1667, 0.204], ["N", 0.1667, 0.6667, 0.2165], ["N", 0.3333, 1.0, 0.2165], ["N", 0.1667, 0.1667, 0.2165], ["N", 0.3333, 0.5, 0.2165], ["N", 0.5, 0.8333, 0.2165], ["N", 0.5, 0.3333, 0.2165], ["N", 0.6667, 0.6667, 0.2165], ["N", 0.8333, 1.0, 0.2165], ["N", 0.6667, 0.1667, 0.2165], ["N", 0.8333, 0.5, 0.2165], ["N", 0.0, 0.8333, 0.2165], ["N", 1.0, 0.3333, 0.2165], ["H", 0.3333, 1.0, 0.2365], ["H", 0.1667, 0.1667, 0.2365], ["H", 0.3333, 0.5, 0.2365], ["H", 0.5, 0.8333, 0.2365], ["H", 0.6667, 0.6667, 0.2365], ["H", 0.6667, 0.1667, 0.2365], ["H", 0.8333, 0.5, 0.2365], ["H", 0.0, 0.8333, 0.2365], ["H", 1.0, 0.3333, 0.2365], ["B", 0.9787, 0.8164, 0.6647], ["B", 0.0104, 0.2687, 0.7921], ["B", 0.1798, 0.2023, 0.6977], ["B", 0.477, 0.5165, 0.8527], ["O", 0.6295, 0.3829, 0.7246], ["Mg", 0.8519, 0.2954, 0.6752], ["Mg", 0.4536, 0.7473, 0.7699], ["Mg", 0.6163, 0.8994, 0.8336], ["B", 0.11, 0.6619, 0.9556], ["B", 0.8099, 0.0771, 0.6361], ["B", 0.2407, 0.4773, 0.7823], ["O", 0.4257, 0.4371, 0.8333], ["O", 0.4325, 0.9959, 0.5857], ["O", 0.1027, 0.2692, 0.9662], ["O", 0.0344, 0.5256, 0.964], ["Mg", 0.2343, 0.073, 0.6515], ["O", 0.3237, 0.1364, 0.5863], ["Mg", 0.4062, 0.2518, 0.828], ["B", 0.5959, 0.2494, 0.7832], ["O", 0.6296, 0.8291, 0.5865], ["Mg", 0.9851, 0.8388, 0.9442], ["Mg", 0.8151, 0.0275, 0.7528], ["O", 0.1181, 0.4104, 0.6206], ["O", 0.0906, 0.9172, 0.8711], ["O", 0.496, 0.2387, 0.7968], ["O", 0.6739, 0.9223, 0.9184], ["B", 0.3141, 0.0005, 0.5884], ["B", 0.2635, 0.2189, 0.599], ["O", 0.6318, 0.2698, 0.9627], ["B", 0.96, 0.0677, 0.9084], ["B", 0.5456, 0.8857, 0.6422], ["B", 0.3289, 0.6816, 0.938], ["Mg", 0.9913, 0.8413, 0.6078], ["B", 0.6755, 0.6416, 0.9539], ["B", 0.2081, 0.5789, 0.8586], ["O", 0.2391, 0.0966, 0.8409], ["O", 0.6687, 0.0055, 0.6397], ["B", 0.5178, 0.9441, 0.7428], ["O", 0.3371, 0.5412, 0.7633], ["O", 0.2393, 0.5462, 0.8046], ["O", 0.149, 0.1438, 0.6753], ["B", 0.6754, 0.8499, 0.9395], ["O", 0.4663, 0.7559, 0.8097], ["O", 0.3084, 0.8606, 0.6938], ["B", 0.024, 0.9229, 0.7435], ["B", 0.4881, 0.1472, 0.9623], ["O", 0.4845, 0.7801, 0.6246], ["O", 0.8906, 0.2056, 0.6448], ["O", 0.9039, 0.0928, 0.8871], ["O", 0.8883, 0.4121, 0.7113], ["O", 0.3934, 0.6953, 0.9158], ["O", 0.2584, 0.4355, 0.6695], ["O", 0.0833, 0.4053, 0.7279], ["B", 0.7412, 0.248, 0.9522], ["O", 0.0076, 0.4943, 0.5873], ["O", 0.5302, 0.6019, 0.8713], ["O", 0.3808, 0.846, 0.749], ["B", 0.1197, 0.0292, 0.8527], ["O", 0.7729, 0.2537, 0.9271], ["O", 0.8711, 0.0103, 0.6222], ["O", 0.8306, 0.7684, 0.6631], ["O", 0.1347, 0.3387, 0.7798], ["O", 0.2604, 0.6557, 0.6684], ["O", 0.6961, 0.2594, 0.7699], ["Mg", 0.4863, 0.0373, 0.6907], ["B", 0.6297, 0.488, 0.7139], ["O", 0.5644, 0.5304, 0.9646], ["Mg", 0.929, 0.5924, 0.6942], ["Mg", 0.2851, 0.4453, 0.729], ["O", 0.5116, 0.869, 0.8681], ["O", 0.0878, 0.4054, 0.9103], ["O", 0.2748, 0.3188, 0.5812], ["O", 0.4862, 0.0243, 0.9646], ["B", 0.0627, 0.4515, 0.6048], ["O", 0.5197, 0.52, 0.7167], ["O", 0.5552, 0.0554, 0.7267], ["O", 0.8023, 0.5489, 0.6239], ["O", 0.2037, 0.6943, 0.9357], ["O", 0.0344, 0.7848, 0.9107], ["O", 0.9742, 0.9826, 0.585], ["B", 0.0387, 0.8868, 0.8952], ["O", 0.6498, 0.2091, 0.679], ["Mg", 0.0984, 0.2804, 0.6526], ["O", 0.8657, 0.1853, 0.7315], ["O", 0.3832, 0.6085, 0.7015], ["O", 0.9948, 0.9659, 0.9107], ["O", 0.1313, 0.5956, 0.8793], ["B", 0.8352, 0.1627, 0.8083], ["O", 0.5532, 0.2892, 0.8543], ["O", 0.8947, 0.1516, 0.585], ["O", 0.3595, 0.6614, 0.9631], ["O", 0.8124, 0.6924, 0.9636], ["B", 0.8851, 0.0064, 0.8625], ["O", 0.18, 0.8863, 0.5866], ["O", 0.1334, 0.9159, 0.7426], ["O", 0.6276, 0.3455, 0.6445], ["O", 0.6926, 0.8934, 0.965], ["B", 0.5952, 0.217, 0.8652], ["O", 0.0072, 0.0516, 0.8497], ["Mg", 0.1888, 0.7604, 0.9001], ["O", 0.6143, 0.9125, 0.7545], ["O", 0.2845, 0.6788, 0.8416], ["O", 0.222, 0.252, 0.7202], ["B", 0.5076, 0.6088, 0.6995], ["O", 0.9135, 0.9285, 0.7452], ["O", 0.6324, 0.1408, 0.8772], ["B", 0.7731, 0.5412, 0.5982], ["B", 0.0406, 0.1406, 0.9546], ["B", 0.7659, 0.4504, 0.6441], ["B", 0.5682, 0.232, 0.6617], ["Mg", 0.2178, 0.8142, 0.7279], ["B", 0.9757, 0.2691, 0.7164], ["B", 0.4404, 0.9174, 0.8787], ["O", 0.759, 0.9045, 0.8578], ["Mg", 0.711, 0.2589, 0.7306], ["B", 0.339, 0.793, 0.6759], ["O", 0.3793, 0.6702, 0.5855], ["O", 0.3814, 0.1715, 0.9653], ["B", 0.4999, 0.7619, 0.5984], ["Mg", 0.7373, 0.105, 0.9021], ["O", 0.0963, 0.7697, 0.9665], ["O", 0.0779, 0.6226, 0.7245], ["O", 0.4727, 0.8805, 0.6647], ["O", 0.6666, 0.7201, 0.9335], ["O", 0.7178, 0.083, 0.8199], ["B", 0.1313, 0.4684, 0.8883], ["O", 0.3512, 0.9352, 0.8906], ["O", 0.2158, 0.1878, 0.6228], ["B", 0.02, 0.4849, 0.7227], ["O", 0.0274, 0.7877, 0.6859], ["O", 0.1968, 0.4529, 0.8659], ["O", 0.9758, 0.1422, 0.9312], ["O", 0.6075, 0.6894, 0.6817], ["Mg", 0.5597, 0.7536, 0.8939], ["O", 0.7409, 0.5898, 0.697], ["O", 0.8536, 0.672, 0.5857], ["O", 0.6769, 0.4267, 0.5844], ["O", 0.0593, 0.8893, 0.643], ["Mg", 0.9902, 0.3418, 0.9414], ["B", 0.2949, 0.5604, 0.6774], ["B", 0.3366, 0.6615, 0.8177], ["O", 0.8354, 0.2464, 0.9697], ["B", 0.7313, 0.6859, 0.6805], ["O", 0.9935, 0.2528, 0.6909], ["O", 0.0266, 0.0186, 0.9647], ["O", 0.9481, 0.3011, 0.8124], ["B", 0.9105, 0.0504, 0.5973], ["O", 0.4278, 0.1368, 0.6619], ["O", 0.903, 0.1299, 0.7867], ["O", 0.8673, 0.471, 0.6609]]}, "definitions": "The barrier for holes is the channel's valence edge less the insulator's, and that for electrons is the insulator's conduction edge less the channel's. By our own rule, the glass's valence edge passes over one filled level for every 20 anions, which in oxides usually puts it 0.2 to 0.7 eV under the highest, and with nitrogen can put it further. Its conduction edge passes over up to as many empty levels that are spread over fewer than ten atoms.", "run_times": ["r²SCAN and HSE06 on the channel's crystal (4 atoms): 11 s on 16 vCPUs (Intel Xeon).", "melt, quench and vibrations of the glass with PET-MAD, 6 runs (134 atoms): 1,588 to 3,494 s each on 4 vCPUs (AMD EPYC, Intel Xeon).", "r²SCAN relaxation of the glass in the DFT code, 6 runs (134 atoms): 339 to 1,558 s each on 16 vCPUs (AMD EPYC, Intel Xeon).", "levels of the glass in the DFT code, once with HSE06 and twice with dielectric-dependent PBE0, 6 runs (134 atoms): 281 to 859 s each on 16 vCPUs (AMD EPYC, Intel Xeon).", "melt and quench of the insulator on the channel with PET-MAD, 10 runs (318 atoms): 852 to 3,114 s each on 16 vCPUs (AMD EPYC, Intel Xeon).", "r²SCAN relaxation of the stack in the DFT code, 10 runs (408 atoms): 630 to 1,819 s each on 16 vCPUs (AMD EPYC, Intel Xeon)."]}